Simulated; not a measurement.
{"formula": "TlAg2CaCl8", "space_group": "P2/m", "property": "effective masses", "method": {"name": "r²SCAN+rVV10 without spin–orbit coupling or phonons, as the bare bands' conductivity masses, averaged over each edge's carriers at 300 K", "program": "The DFT code and BoltzTraP2 26.3.1", "known_error": "We have no test on magnets or on bands as narrow as its holes', whose masses depend strongly on the functional, and whose real carriers often hop as small polarons."}, "notes": ["A carrier's mass is the harmonic mean over directions.", "The distance to the next band is the least at one k-point, among the states within 0.1 eV of the edge.", "The moments are held in their order, which a real crystal may have lost at 300 K. Another order, even of nearly the same energy, can halve or double a heavy mass.", "Values are capped at 50 mₑ. A heavier mass is only rough, and the interpolation's noise can make it far too light.", "The remaining notes are on the crystal's structure and ground state.", "r²SCAN+rVV10 can choose the wrong magnetic order, or give one to a crystal that really has none."], "caution": "Some of these results are doubtful; see the notes after them.", "structure": {"cell": {"a": 6.106, "b": 7.791, "c": 6.485, "beta": 94.23}, "sites": [["Tl", "1a", 0, 0, 0], ["Ag", "2l", 0.5, 0.2521, 0.5], ["Ca", "1b", 0, 0.5, 0], ["Cl", "2m", 0.2698, 0, 0.3495], ["Cl", "2n", 0.2641, 0.5, 0.3566], ["Cl", "4o", 0.2358, 0.238, 0.8488]], "relaxed_in": "r²SCAN+rVV10", "starting_structure": "a calculated one from the Alexandria database"}, "values": {"electron_mass_mₑ": 2.6, "electron_masses_by_direction_mₑ": {"along b": 0.93, "along [101]": 16, "at 2° from [10−1]": "over 50"}, "electron_density_of_states_mass_mₑ": 6.9, "effective_density_of_conduction_states_at_300_K_per_cm3": 4.5e+20, "distance_to_the_next_conduction_band_of_its_spin_eV": 1.04, "hole_mass_mₑ": 3.0, "hole_masses_by_direction_mₑ": {"along b": 1.1, "at 8° from the normal to the ab plane": 15, "at 8° from a": 28}, "hole_density_of_states_mass_mₑ": 6.3, "effective_density_of_valence_states_at_300_K_per_cm3": 4e+20, "distance_to_the_next_valence_band_of_its_spin_eV": 0.07}, "ground_state": {"method": "r²SCAN+rVV10", "program": "dft", "energy_above_hull_meV_per_atom": 31, "magnetic_order": "antiferromagnetic"}, "notes_on_the_results": {"notes": ["Electrons: 0.93 mₑ along b, 16.2 along [101] and 290 at 2° from [10−1], with a harmonic mean of 2.63. Their density-of-states mass, with all bands and valleys, is 6.89 mₑ. At the edge's own wavevector, the next band of its spin lies 1.70 eV higher. Among the states within 0.1 eV of the edge, that vertical distance falls to about 1.04 eV.", "The gap of these bands, 0.21 eV, is well under HSE06's, 0.57, so their edges may be other states than the real ones, or have other shapes.", "The magnetic cell is twice as large as the crystal's primitive cell. That folds the bands, so the next band can be the same one, brought from another wavevector.", "The remaining notes are on the crystal's structure and ground state.", "In r²SCAN+rVV10, a gap as narrow as this crystal's is often half the real one, or less."]}, "run_times": {"this_property": ["r²SCAN+rVV10 single point with band energies, 6 runs (24 atoms, 144 k-points, spin-polarised): from 66 s (bands at 1 k-point) to 4.5 min (bands at 320 k-points) on 16 vCPUs, summing to 16 min.", "BoltzTraP2, band interpolation and Boltzmann transport (24 atoms, 10 bands, 475 irreducible k-points): 7 s on 4 vCPUs (Intel Xeon).", "Together these used 4.3 vCPU-hours."]}}